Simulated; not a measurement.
{"formula": "KNaUBr6", "space_group": "P-31c", "property": "band gap", "method": {"name": "HSE06, without phonons or spin–orbit coupling", "program": "dft", "known_error": "We have no test on such magnets, and in our tests on four magnetic dioxides of actinides HSE06 missed the measured gap by 0.3 eV on average."}, "notes": ["The least direct gap is taken within one spin.", "HSE06's band edges were sought on its k-mesh, at points where the ground state's bands lie at or near their edges, and where its own levels pointed to a narrower gap. So a place that symmetry doesn't fix is usually taken from those bands, and is only rough.", "Spin–orbit coupling, which is left out, splits a partly filled f shell, and may change this gap markedly.", "Coordinates of k are in the reciprocal axes of the conventional cell.", "The remaining notes are on the crystal's structure and ground state.", "The ground state's moments on uranium are the spins alone, without the orbital moments that spin–orbit coupling brings. The real moments on uranium, and their order, may be quite different, or they may vanish.", "r²SCAN+U can choose the wrong magnetic order, or give one to a crystal that really has none."], "caution": "Some of these results are doubtful; see the notes after them.", "structure": {"cell": {"a": 7.438, "c": 14.072}, "sites": [["K", "2b", 0, 0, 0], ["Na", "2c", "1/3", "2/3", 0.25], ["U", "2d", "2/3", "1/3", 0.25], ["Br", "12i", 0.0176, 0.3726, 0.6341]], "relaxed_in": "r²SCAN+U (U = 1 eV on uranium)", "starting_structure": "a calculated one from the Alexandria database"}, "values": {"band_gap_eV": 3.16, "gap_type": "indirect, but nearly direct", "valence_top_at": "near k = (0.67, −0.33, 0.44)", "conduction_bottom_at": "M", "least_direct_gap_eV": 3.18, "least_direct_gap_at": "M", "band_gap_with_spin_orbit_eV": null, "sizes_of_the_largest_moments_within_atomic_spheres_μB": {"U": 1.94}}, "ground_state": {"method": "r²SCAN+U", "program": "dft", "energy_above_hull_meV_per_atom": 7, "band_gap_eV": 1.81, "band_gap_with_spin_orbit_eV": 1.46, "magnetic_order": "ferromagnetic", "kind_of_order_is_decided_in_this_method": false}, "notes_on_the_results": {"notes": ["Both edges belong to the majority spin.", "HSE06's state is the lower of two that were found with the d or f orbitals filled differently, by 89 meV per atom.", "HSE06 with spin–orbit coupling isn't set up here for magnets. The change that the coupling makes in r²SCAN+U would leave a gap of 2.81 eV, but what it does to this partly filled shell there needn't hold in HSE06.", "The remaining notes are on the crystal's structure and ground state.", "The magnetic order is undecided, since the lowest states are too close to rank with confidence. The spins lie 7.4 Å or more apart and hardly couple, so they would be paramagnetic at all but the lowest temperatures."]}, "run_times": {"this_property": ["HSE06 single point with band energies (18 atoms, 12 k-points, bands at 4 k-points, spin-polarised): 15 min on 16 vCPUs (Intel Xeon).", "HSE06 single point with band energies (18 atoms, 12 k-points, bands at 4 k-points, spin-polarised): 4.0 min on 32 vCPUs (Intel Xeon).", "PBEsol+U single point, 2 runs (18 atoms, 4 k-points, spin-polarised): 15 to 37 s each on 4 vCPUs (Intel Xeon).", "PBEsol+U search for the lowest filling of the orbitals (18 atoms, 4 k-points, spin-polarised, light settings): 53 s on 4 vCPUs (Intel Xeon).", "Together these used 6.2 vCPU-hours."]}}